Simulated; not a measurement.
{"formula": "LiCdBO3", "space_group": "P-1", "property": "spin–orbit splittings at the band edges", "method": {"name": "r²SCAN with spin–orbit coupling", "program": "dft", "known_error": "In our tests on 11 semiconductors with no atom heavier than tellurium, r²SCAN's split-off energies were typically 5% under the measured ones (in Carrier and Wei, arXiv:cond-mat/0403409), while its gaps are usually too narrow, and its spin splittings have had only one test against measurement (Sakano et al., arXiv:1205.3005)."}, "notes": ["The bands, and so the gap, were made self-consistent with spin–orbit coupling, with no atom moved.", "The crystal has an inversion, which with time reversal keeps every level twofold, so no band's spins are split.", "Coordinates of k are in the reciprocal axes of the conventional cell.", "The remaining notes are on the crystal's structure and ground state.", "The gap in r²SCAN is typically 20 to 30% too narrow, by our tests."], "structure": {"cell": {"a": 5.2, "b": 5.248, "c": 6.106, "alpha": 89.5, "beta": 67.56, "gamma": 60.96}, "sites": [["Li", "2i", 0.0657, 0.3651, 0.1654], ["Cd", "2i", 0.3437, 0.7411, 0.2656], ["B", "2i", 0.3016, 0.933, 0.7675], ["O", "2i", 0.1303, 0.8558, 0.6821], ["O", "2i", 0.2234, 0.224, 0.8038], ["O", "2i", 0.4589, 0.2839, 0.1762]], "relaxed_in": "r²SCAN", "starting_structure": "a measured one from the Crystallography Open Database"}, "values": {"r²SCAN_gap_without_the_coupling_eV": 3.1, "r²SCAN_gap_with_the_coupling_eV": 3.1, "valence_top_at": "zone-boundary point k = (0, 0.5, −0.5)", "conduction_bottom_at": "Γ", "valence_spin_splitting_meV": 0, "valence_spin_splitting_coefficient_α_eV_Å": 0, "conduction_spin_splitting_meV": 0, "conduction_spin_splitting_coefficient_α_eV_Å": 0}, "ground_state": {"method": "r²SCAN", "program": "dft", "energy_above_hull_meV_per_atom": 0, "magnetic_order": "none"}, "notes_on_the_results": {"notes": ["Without the coupling, neither edge is a threefold level that lies clear of the other bands, so no split-off energy is given."]}, "run_times": {"this_property": ["r²SCAN+SOC single point with band energies (12 atoms, 80 k-points, with a search for the band edges over many further k-points): 6 s on 16 vCPUs (AMD EPYC)."]}}